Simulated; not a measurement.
{"material": "CuPd(110) on Na₂O(111) (antifluorite structure)", "family": "metal films on oxides and halides", "design": {"metal": "CuPd(110)", "substrate": "Na2O(111)"}, "interface": "CuPd(110) on Na₂O(111) (antifluorite structure)", "metal_structure": "caesium chloride", "model": "A clean film on a clean face, at 0 K. It is strained to a common cell with at least six of its atoms to a layer, and never to a smaller one or a multiple of that, even where the two lattices match, so it usually meets the face at many different sites. The work of adhesion is the work to part them, or twice the metal's surface energy if that is less. The contact angle follows from it by the Young–Dupré equation.", "method": "r²SCAN+rVV10 with PAW at 450 eV, in the DFT code. The learned potential PET-MAD searched for the face's reconstruction and the film's placing, and DFT relaxed the lowest that it found, with the ceramic's lower half held and the film's outer layers rigid. There is no dipole correction. Each material's crystal and surface energy, and an insulator's band edges, were calculated once beforehand, and aren't among this design's timed runs.", "check_against_measurements": {"summary": "The work of adhesion was compared with published wetting, mostly read at second hand (Harding 1970, Ogino 1973, Li 1992, Gladkikh 2015, and others). Nearly all is of liquid drops, whose works were divided by 0.78, the median ratio of the liquids' measured tensions to the calculated surface energies. On 46 pairs, changes were 0.73 J/m² off, against 0.84 for predicting none, but changes of substrate alone were no better than predicting none, and Fe, Co and Ni on silica came out about 1 J/m² too low. So the least change is supported only for a change of metal. A single contact angle, fitted to all pairs, does better, at 0.60. Pairs that reacted in the laboratory were left out, though some are allowed here, such as Ti on MgO. The angle was not scored, and the height and the barrier are unchecked. Three pairs that were found later, on Y₂O₃ and BaTiO₃, were missed by 0.4 to 0.6 J/m², and leave those figures nearly as they are. Only 16 of the listed crystals were compared, so the rest are unchecked, as are films of Sb, Bi and compounds.", "properties": {"work of adhesion": {"bar": "missed, with an error in a change of 0.73 J/m² where at most 0.45 was allowed, and 73% of signs right where 80% were needed", "least_change_taken_as_resolved": "0.8 J/m²"}}, "failed": {"a work of adhesion's change between two substrates": "an error in a change of 0.68 J/m², against a bar of 0.45 and 0.60 for predicting no change"}}, "warnings": ["The film is perfectly ordered, and none of its elements is let gather at a face. Its contact angle is only formal."], "work_of_adhesion_J_per_m2": 0.68, "work_to_part_J_per_m2": 0.68, "work_to_part_before_sides_relax_J_per_m2": 0.74, "work_to_part_by_PET_MAD_J_per_m2": 0.49, "given_back_as_sides_relax_J_per_m2": {"film": 0.01, "ceramic": 0.04}, "contact_angle_degrees": 131, "metal_surface_energy_J_per_m2": 1.95, "ceramic_surface_energy_mean_of_both_faces_J_per_m2": 0.49, "first_layer_above_highest_ceramic_atom_angstrom": 2.69, "first_layer_to_nearest_ceramic_atom": {"Cu–Na": {"least_angstrom": 2.81, "mean_angstrom": 3.04, "film_atoms": 8, "film_atoms_near_the_least": 6, "near_means_within_angstrom": 0.35}, "Cu–O": {"least_angstrom": 3.68, "mean_angstrom": 3.94, "film_atoms": 8, "film_atoms_near_the_least": 4, "near_means_within_angstrom": 0.35}, "Pd–Na": {"least_angstrom": 2.82, "mean_angstrom": 3.04, "film_atoms": 8, "film_atoms_near_the_least": 7, "near_means_within_angstrom": 0.35}, "Pd–O": {"least_angstrom": 3.64, "mean_angstrom": 3.92, "film_atoms": 8, "film_atoms_near_the_least": 4, "near_means_within_angstrom": 0.35}}, "in_the_top_angstrom_of_a_cell_of_the_bare_face": "1 Na and 1 O", "area_angstrom2": 103.9, "film_principal_strains": [0.0502, -0.0055], "angle_as_laid_between_film_shortest_in_plane_bond_and_face_shortest_repeat_degrees": 8.9, "k_mesh": [3, 3, 1], "electron_barrier_with_HSE06_edges_eV": 2.55, "ceramic_HSE06_gap_on_its_mesh_eV": 3.55, "barrier_range_over_the_middle_atoms_eV": 0.1, "barrier_definition": "The bulk's HSE06 conduction edge, lined up on the electrostatic potential at the slab's middle atoms, less the slab's r²SCAN+rVV10 Fermi level. The range is the span of those atoms' line-ups. That span is between single sites of a thin, relaxed slab, and isn't the mean's error. In 173 test designs the innermost atoms alone moved the mean by at most about 0.25 eV.", "bulk_HSE06_and_r2SCAN_edges_seconds_on_16_CPUs": 11, "crystals": ["Na₂O is indexed in Fm-3m, with a = 5.478 Å, as DFT relaxed it. It started from the Crystallography Open Database's entry 1010876, which PET-MAD relaxed first.", "CuPd is indexed in Pm-3m, with a = 2.966 Å, as DFT relaxed it. It started from the Crystallography Open Database's entry 9008813, which PET-MAD relaxed first."], "structure_relaxed_by_PET_MAD": {"cell_angstrom": [[-7.747, 6.709, 0.0], [-7.747, -6.709, 0.0], [0.0, 0.0, 28.047]], "elements": ["Na", "Na", "Na", "Na", "Na", "Na", "Na", "Na", "O", "O", "O", "O", "O", "O", "O", "O", "Na", "Na", "Na", "Na", "Na", "Na", "Na", "Na", "Na", "Na", "Na", "Na", "Na", "Na", "Na", "Na", "O", "O", "O", "O", "O", "O", "O", "O", "Na", "Na", "Na", "Na", "Na", "Na", "Na", "Na", "Na", "Na", "Na", "Na", "Na", "Na", "Na", "Na", "O", "O", "O", "O", "O", "O", "O", "O", "Na", "Na", "Na", "Na", "Na", "Na", "Na", "Na", "Pd", "Pd", "Pd", "Pd", "Pd", "Pd", "Pd", "Pd", "Cu", "Cu", "Cu", "Cu", "Cu", "Cu", "Cu", "Cu", "Pd", "Pd", "Pd", "Pd", "Pd", "Pd", "Pd", "Pd", "Cu", "Cu", "Cu", "Cu", "Cu", "Cu", "Cu", "Cu", "Pd", "Pd", "Pd", "Pd", "Pd", "Pd", "Pd", "Pd", "Cu", "Cu", "Cu", "Cu", "Cu", "Cu", "Cu", "Cu", "Pd", "Pd", "Pd", "Pd", "Pd", "Pd", "Pd", "Pd", "Cu", "Cu", "Cu", "Cu", "Cu", "Cu", "Cu", "Cu"], "positions_angstrom": [[-7.748, 2.235, 5.5], [-13.558, -1.12, 5.5], [-5.812, -1.12, 5.5], [-3.875, 2.235, 5.5], [-9.685, -1.12, 5.5], [-1.938, -1.12, 5.5], [-7.748, -4.474, 5.5], [-11.622, 2.235, 5.5], [-9.685, 1.116, 6.307], [-7.748, 4.471, 6.307], [-7.748, -2.238, 6.307], [-5.812, 1.116, 6.307], [-11.622, -2.238, 6.307], [-3.875, -2.238, 6.307], [-1.938, 1.116, 6.307], [-13.558, 1.116, 6.307], [-11.622, -0.002, 7.095], [-9.685, 3.353, 7.095], [-9.685, -3.356, 7.095], [-7.748, -0.002, 7.095], [-5.812, 3.353, 7.095], [-5.812, -3.356, 7.095], [-3.875, -0.002, 7.095], [-7.748, 6.707, 7.095], [-9.684, 1.118, 8.681], [-7.747, 4.472, 8.681], [-7.747, -2.237, 8.681], [-5.81, 1.118, 8.681], [-11.62, -2.237, 8.681], [-3.874, -2.237, 8.681], [-1.937, 1.118, 8.681], [-13.557, 1.118, 8.681], [-11.62, 0.0, 9.472], [-9.684, 3.354, 9.472], [-9.684, -3.354, 9.472], [-7.747, -0.0, 9.472], [-5.81, 3.354, 9.472], [-5.81, -3.354, 9.472], [-3.873, 0.0, 9.472], [0.0, 0.0, 9.472], [-7.752, 2.228, 10.291], [-13.559, -1.12, 10.295], [-5.814, -1.12, 10.292], [-3.875, 2.234, 10.291], [-9.679, -1.115, 10.295], [-1.933, -1.116, 10.291], [-7.749, -4.479, 10.298], [-11.625, 2.234, 10.292], [-11.62, -0.006, 11.916], [-9.689, 3.354, 11.906], [-9.689, -3.352, 11.914], [-7.745, 0.002, 11.934], [-5.822, 3.346, 11.912], [-5.817, -3.354, 11.922], [-3.873, -0.005, 11.906], [-0.001, -0.004, 11.937], [-7.761, 2.232, 12.626], [-13.555, -1.127, 12.634], [-5.81, -1.118, 12.623], [-3.876, 2.23, 12.625], [-9.685, -1.115, 12.636], [-1.94, -1.121, 12.622], [-7.756, -4.471, 12.64], [-11.626, 2.235, 12.623], [-9.694, 1.13, 13.58], [-7.773, 4.452, 13.588], [-7.766, -2.241, 13.59], [-5.784, 1.106, 13.586], [-11.639, -2.254, 13.573], [-3.873, -2.241, 13.569], [-1.955, 1.131, 13.576], [-13.536, 1.114, 13.591], [-12.353, -1.295, 16.324], [-16.193, 2.054, 16.279], [-17.191, 6.238, 16.271], [-13.309, 2.913, 16.31], [-14.3, 7.053, 16.351], [-10.391, 3.714, 16.311], [-19.139, 1.229, 16.271], [-15.24, -2.123, 16.412], [-18.137, 3.722, 16.312], [-14.283, 0.369, 16.355], [-15.257, 4.566, 16.408], [-11.396, 1.215, 16.284], [-12.33, 5.431, 16.318], [-8.423, 2.079, 16.263], [-17.202, -0.475, 16.256], [-21.084, 2.891, 16.285], [-19.615, 3.307, 18.362], [-15.76, -0.054, 18.376], [-16.718, 4.114, 18.404], [-12.81, 0.801, 18.385], [-13.765, 4.974, 18.398], [-9.902, 1.607, 18.34], [-10.872, 5.822, 18.365], [-7.011, 2.444, 18.376], [-10.879, -0.889, 18.354], [-14.762, 2.457, 18.36], [-15.749, 6.611, 18.371], [-11.834, 3.296, 18.361], [-12.804, 7.497, 18.363], [-8.968, 4.111, 18.392], [-17.677, 1.628, 18.335], [-13.778, -1.702, 18.404], [-12.339, -1.314, 20.45], [-16.212, 2.041, 20.45], [-17.181, 6.234, 20.45], [-13.307, 2.88, 20.45], [-14.276, 7.073, 20.45], [-10.402, 3.718, 20.45], [-19.118, 1.202, 20.45], [-15.244, -2.152, 20.45], [-18.149, 3.718, 20.45], [-14.276, 0.364, 20.45], [-15.244, 4.557, 20.45], [-11.371, 1.202, 20.45], [-12.339, 5.396, 20.45], [-8.466, 2.041, 20.45], [-17.181, -0.475, 20.45], [-21.054, 2.88, 20.45], [-19.602, 3.299, 22.547], [-15.728, -0.056, 22.547], [-16.697, 4.138, 22.547], [-12.823, 0.783, 22.547], [-13.792, 4.976, 22.547], [-9.918, 1.622, 22.547], [-10.886, 5.815, 22.547], [-7.013, 2.46, 22.547], [-10.887, -0.894, 22.547], [-14.76, 2.46, 22.547], [-15.728, 6.653, 22.547], [-11.855, 3.299, 22.547], [-12.823, 7.492, 22.547], [-8.95, 4.138, 22.547], [-17.665, 1.622, 22.547], [-13.792, -1.733, 22.547]]}, "structure_relaxed_by_DFT": {"cell_angstrom": [[-7.747, 6.709, 0.0], [-7.747, -6.709, 0.0], [0.0, 0.0, 28.047]], "elements": ["Na", "Na", "Na", "Na", "Na", "Na", "Na", "Na", "O", "O", "O", "O", "O", "O", "O", "O", "Na", "Na", "Na", "Na", "Na", "Na", "Na", "Na", "Na", "Na", "Na", "Na", "Na", "Na", "Na", "Na", "O", "O", "O", "O", "O", "O", "O", "O", "Na", "Na", "Na", "Na", "Na", "Na", "Na", "Na", "Na", "Na", "Na", "Na", "Na", "Na", "Na", "Na", "O", "O", "O", "O", "O", "O", "O", "O", "Na", "Na", "Na", "Na", "Na", "Na", "Na", "Na", "Pd", "Pd", "Pd", "Pd", "Pd", "Pd", "Pd", "Pd", "Cu", "Cu", "Cu", "Cu", "Cu", "Cu", "Cu", "Cu", "Pd", "Pd", "Pd", "Pd", "Pd", "Pd", "Pd", "Pd", "Cu", "Cu", "Cu", "Cu", "Cu", "Cu", "Cu", "Cu", "Pd", "Pd", "Pd", "Pd", "Pd", "Pd", "Pd", "Pd", "Cu", "Cu", "Cu", "Cu", "Cu", "Cu", "Cu", "Cu", "Pd", "Pd", "Pd", "Pd", "Pd", "Pd", "Pd", "Pd", "Cu", "Cu", "Cu", "Cu", "Cu", "Cu", "Cu", "Cu"], "positions_angstrom": [[-7.748, 2.235, 5.5], [-13.558, -1.12, 5.5], [-5.812, -1.12, 5.5], [-3.875, 2.235, 5.5], [-9.685, -1.12, 5.5], [-1.938, -1.12, 5.5], [-7.748, -4.474, 5.5], [-11.622, 2.235, 5.5], [-9.685, 1.116, 6.307], [-7.748, 4.471, 6.307], [-7.748, -2.238, 6.307], [-5.812, 1.116, 6.307], [-11.622, -2.238, 6.307], [-3.875, -2.238, 6.307], [-1.938, 1.116, 6.307], [-13.558, 1.116, 6.307], [-11.622, -0.002, 7.095], [-9.685, 3.353, 7.095], [-9.685, -3.356, 7.095], [-7.748, -0.002, 7.095], [-5.812, 3.353, 7.095], [-5.812, -3.356, 7.095], [-3.875, -0.002, 7.095], [-7.748, 6.707, 7.095], [-9.684, 1.118, 8.681], [-7.747, 4.472, 8.681], [-7.747, -2.237, 8.681], [-5.81, 1.118, 8.681], [-11.62, -2.237, 8.681], [-3.874, -2.237, 8.681], [-1.937, 1.118, 8.681], [-13.557, 1.118, 8.681], [-11.62, 0.0, 9.472], [-9.684, 3.354, 9.472], [-9.684, -3.354, 9.472], [-7.747, 0.0, 9.472], [-5.81, 3.354, 9.472], [-5.81, -3.354, 9.472], [-3.873, 0.0, 9.472], [0.0, 0.0, 9.472], [-7.748, 2.234, 10.28], [-13.557, -1.117, 10.283], [-5.812, -1.117, 10.281], [-3.873, 2.234, 10.282], [-9.682, -1.116, 10.288], [-1.933, -1.116, 10.281], [-7.748, -4.474, 10.286], [-11.624, 2.234, 10.282], [-11.619, -0.003, 11.927], [-9.69, 3.354, 11.905], [-9.684, -3.356, 11.924], [-7.745, 0.006, 11.929], [-5.814, 3.352, 11.912], [-5.814, -3.354, 11.919], [-3.872, -0.006, 11.913], [0.003, 0.002, 11.93], [-7.753, 2.239, 12.63], [-13.553, -1.122, 12.634], [-5.809, -1.118, 12.626], [-3.873, 2.23, 12.638], [-9.683, -1.115, 12.654], [-1.936, -1.12, 12.631], [-7.752, -4.472, 12.652], [-11.624, 2.236, 12.636], [-9.688, 1.138, 13.592], [-7.764, 4.462, 13.564], [-7.751, -2.234, 13.586], [-5.792, 1.123, 13.586], [-11.624, -2.254, 13.582], [-3.878, -2.245, 13.58], [-1.947, 1.119, 13.591], [-13.54, 1.122, 13.6], [-12.361, -1.301, 16.292], [-16.192, 2.062, 16.24], [-17.189, 6.218, 16.234], [-13.303, 2.896, 16.274], [-14.293, 7.05, 16.314], [-10.391, 3.713, 16.282], [-19.132, 1.22, 16.248], [-15.239, -2.137, 16.372], [-18.147, 3.718, 16.29], [-14.294, 0.361, 16.326], [-15.241, 4.559, 16.378], [-11.383, 1.205, 16.261], [-12.339, 5.412, 16.297], [-8.431, 2.059, 16.253], [-17.19, -0.48, 16.244], [-21.074, 2.881, 16.276], [-19.612, 3.311, 18.325], [-15.757, -0.044, 18.336], [-16.72, 4.128, 18.354], [-12.816, 0.806, 18.335], [-13.772, 4.988, 18.359], [-9.913, 1.617, 18.306], [-10.878, 5.834, 18.322], [-7.018, 2.454, 18.336], [-10.884, -0.88, 18.311], [-14.766, 2.469, 18.318], [-15.756, 6.63, 18.324], [-11.846, 3.307, 18.322], [-12.811, 7.508, 18.322], [-8.971, 4.127, 18.349], [-17.671, 1.638, 18.295], [-13.782, -1.702, 18.36], [-12.34, -1.314, 20.39], [-16.213, 2.041, 20.39], [-17.182, 6.234, 20.39], [-13.308, 2.879, 20.39], [-14.276, 7.072, 20.39], [-10.403, 3.718, 20.39], [-19.118, 1.202, 20.39], [-15.245, -2.153, 20.39], [-18.15, 3.718, 20.39], [-14.276, 0.363, 20.39], [-15.245, 4.556, 20.39], [-11.372, 1.202, 20.39], [-12.34, 5.395, 20.39], [-8.466, 2.041, 20.39], [-17.182, -0.475, 20.39], [-21.055, 2.879, 20.39], [-19.602, 3.298, 22.487], [-15.729, -0.056, 22.487], [-16.697, 4.137, 22.487], [-12.824, 0.783, 22.487], [-13.792, 4.976, 22.487], [-9.919, 1.621, 22.487], [-10.887, 5.814, 22.487], [-7.014, 2.46, 22.487], [-10.887, -0.895, 22.487], [-14.761, 2.46, 22.487], [-15.729, 6.653, 22.487], [-11.856, 3.298, 22.487], [-12.824, 7.492, 22.487], [-8.951, 4.137, 22.487], [-17.666, 1.621, 22.487], [-13.792, -1.733, 22.487]]}, "run_times": ["search of a film's placings with PET-MAD (136 atoms): 70 s on 16 vCPUs (AMD EPYC).", "r²SCAN+rVV10 relaxation of a slab, 5 runs (64 to 136 atoms): 49 to 427 s each on 16 vCPUs (AMD EPYC, Intel Xeon).", "r²SCAN+rVV10 levels of a slab (136 atoms): 181 s on 16 vCPUs (AMD EPYC)."]}